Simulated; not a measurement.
{"formula": "Al19CrO30", "space_group": "P1", "property": "effective masses", "method": {"name": "r²SCAN+U without spin–orbit coupling or phonons, as the bare bands' conductivity masses, averaged over each edge's carriers at 300 K", "program": "The DFT code and BoltzTraP2 26.3.1"}, "notes": ["A carrier's mass is the harmonic mean over directions.", "The distance to the next band is the least at one k-point, among the states within 0.1 eV of the edge.", "A density-of-states mass is that of one band with both spins which would hold as many carriers.", "The moments are held in their order, which a real crystal may have lost at 300 K. Another order, even of nearly the same energy, can halve or double a heavy mass.", "Values are capped at 50 mₑ. A heavier mass is only rough, and the interpolation's noise can make it far too light.", "The calculated cell is nearly 5 copies of a smaller one. That folds the bands, so the next band can be the same one, brought from another wavevector.", "These masses can depend strongly on the U, and with the same U two codes differed by a quarter in one of our tests. Real carriers in such a crystal may hop as small polarons, which are left out.", "The remaining notes are on the crystal's structure and ground state.", "In our tests on oxides, the gap in r²SCAN with a U missed measured ones by 0.5 eV on average, and was about as often too wide as too narrow.", "r²SCAN+U can choose the wrong magnetic order, or give one to a crystal that really has none."], "caution": "Some of these results are doubtful; see the notes after them.", "structure": {"cell": {"a": 4.771, "b": 5.141, "c": 19.774, "alpha": 85.64, "beta": 89.98, "gamma": 62.36}, "sites": [["Al", "1a", 0, 0, 0], ["Al", "1a", 0.0115, 0.9723, 0.857], ["Al", "1a", 0.0989, 0.7982, 0.2991], ["Al", "1a", 0.1137, 0.7684, 0.1588], ["Al", "1a", 0.1986, 0.598, 0.5979], ["Al", "1a", 0.2134, 0.5687, 0.4576], ["Al", "1a", 0.3126, 0.3681, 0.7563], ["Al", "1a", 0.3985, 0.1983, 0.1996], ["Al", "1a", 0.4147, 0.1693, 0.0596], ["Al", "1a", 0.4987, 0.9982, 0.4982], ["Al", "1a", 0.5133, 0.9687, 0.358], ["Al", "1a", 0.598, 0.8002, 0.7969], ["Al", "1a", 0.6133, 0.7686, 0.6566], ["Al", "1a", 0.6987, 0.5982, 0.0997], ["Al", "1a", 0.716, 0.5701, 0.9592], ["Al", "1a", 0.7986, 0.3982, 0.3987], ["Al", "1a", 0.8136, 0.3687, 0.2584], ["Al", "1a", 0.8985, 0.1979, 0.6976], ["Al", "1a", 0.9132, 0.1686, 0.5572], ["Cr", "1a", 0.2967, 0.4056, 0.8981], ["O", "1a", 0.0496, 0.2835, 0.478], ["O", "1a", 0.0724, 0.5447, 0.2403], ["O", "1a", 0.0786, 0.1446, 0.3398], ["O", "1a", 0.1331, 0.4225, 0.1184], ["O", "1a", 0.14, 0.022, 0.2178], ["O", "1a", 0.1581, 0.285, 0.9822], ["O", "1a", 0.2508, 0.8826, 0.0796], ["O", "1a", 0.2702, 0.1395, 0.8358], ["O", "1a", 0.2829, 0.7521, 0.9401], ["O", "1a", 0.3335, 0.0226, 0.715], ["O", "1a", 0.3384, 0.6253, 0.8142], ["O", "1a", 0.3621, 0.8833, 0.5774], ["O", "1a", 0.45, 0.483, 0.6772], ["O", "1a", 0.4723, 0.7446, 0.4394], ["O", "1a", 0.4785, 0.3444, 0.539], ["O", "1a", 0.5336, 0.6222, 0.3173], ["O", "1a", 0.5397, 0.2222, 0.4169], ["O", "1a", 0.5626, 0.4833, 0.1791], ["O", "1a", 0.6498, 0.0835, 0.2788], ["O", "1a", 0.6699, 0.3468, 0.0406], ["O", "1a", 0.6788, 0.945, 0.1405], ["O", "1a", 0.7408, 0.8243, 0.0179], ["O", "1a", 0.7509, 0.2208, 0.9178], ["O", "1a", 0.7611, 0.0844, 0.7772], ["O", "1a", 0.84, 0.6934, 0.8781], ["O", "1a", 0.8725, 0.9444, 0.6387], ["O", "1a", 0.878, 0.5453, 0.7384], ["O", "1a", 0.9334, 0.8222, 0.5165], ["O", "1a", 0.9393, 0.4225, 0.6161], ["O", "1a", 0.9622, 0.6835, 0.3784]], "relaxed_in": "r²SCAN+U (U = 1 eV on Cr)", "starting_structure": "a calculated one from the Materials Project"}, "values": {"electron_mass_mₑ": 20, "electron_masses_by_direction_mₑ": {"at 6° from the normal to the ac plane": 8.5, "at 3° from a": 29, "normal to the ab plane": "over 50"}, "electron_density_of_states_mass_mₑ": 8.6, "effective_density_of_conduction_states_at_300_K_per_cm3": 6.3e+20, "distance_to_the_next_conduction_band_of_its_spin_eV": 0.03, "distance_to_the_conduction_bottom_of_the_other_spin_eV": 0.47, "hole_mass_mₑ": 18, "hole_masses_by_direction_mₑ": {"at 2° from the normal to the bc plane": 8.7, "along b": 19, "normal to the ab plane": "over 50"}, "hole_density_of_states_mass_mₑ": 5.8, "effective_density_of_valence_states_at_300_K_per_cm3": 3.5e+20, "distance_to_the_next_valence_band_of_its_spin_eV": 0.06, "distance_to_the_valence_top_of_the_other_spin_eV": 1.05}, "ground_state": {"method": "r²SCAN+U", "program": "dft", "energy_above_hull_meV_per_atom": 5, "magnetic_order": "ferromagnetic", "kind_of_order_is_decided_in_this_method": false}, "notes_on_the_results": {"notes": ["Electrons: 8.47 mₑ at 6° from the normal to the ac plane, 29.1 at 3° from a and over 29000 normal to the ab plane, with a harmonic mean of 19.7. Their density-of-states mass, that of one band with both spins which would hold as many carriers as all their valleys do, is 8.55 mₑ. At the edge's own wavevector, the next band of its spin lies 0.17 eV higher. Among the states within 0.1 eV of the edge, that vertical distance falls to about 0.03 eV. The other spin's edge lies about 0.47 eV higher.", "Holes: 8.67 mₑ at 2° from the normal to the bc plane, 18.6 along b and over 100000 normal to the ab plane, with a harmonic mean of 17.7. Their density-of-states mass, that of one band with both spins which would hold as many carriers as all their valleys do, is 5.82 mₑ. At the edge's own wavevector, the next band of its spin lies 0.25 eV lower. Among the states within 0.1 eV of the edge, that vertical distance falls to about 0.06 eV. The other spin's edge lies about 1.05 eV lower.", "The remaining notes are on the crystal's structure and ground state.", "The magnetic order is undecided, since the lowest states are too close to rank with confidence.", "The gap depends on the order: in r²SCAN+U and on the same k-points, another state, with opposed spins and no net moment, has a gap that is 0.10 eV wider."], "on_the_method": {"known_error": "We have no test on magnets or on bands as narrow as its electrons' and holes', whose masses depend strongly on the functional and the U, and whose real carriers often hop as small polarons."}}, "run_times": {"this_property": ["r²SCAN+U single point with band energies, 5 runs (50 atoms, 96 k-points, spin-polarised): from 87 s (bands at 2 k-points) to 7.8 min (bands at 304 k-points) on 16 vCPUs (AMD EPYC), summing to 26 min.", "BoltzTraP2, band interpolation and Boltzmann transport (50 atoms, 6 bands, 328 irreducible k-points): 3 s on 4 vCPUs (Intel Xeon).", "Together these used 6.9 vCPU-hours."]}}